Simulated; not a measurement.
{"formula": "Na3Co2MnO6", "space_group": "C2/m", "property": "relaxed structure and formation energy", "method": {"name": "r²SCAN+U (U = 2.3 eV on Co and 1.7 eV on Mn)", "program": "dft", "known_error": "On oxides and halides with a U in our tests, it missed measured formation enthalpies by 0.03 eV per atom and volumes by 1% on average. Its competing phases and elements may have used any of our builds. Put on one zero, their energies agreed within 0.13 meV per atom in nine of ten, but about one magnetic run in fifty ended in another state."}, "notes": ["A learned potential took the relaxation's first steps, and DFT finished it. No distortion of lower symmetry was looked for, except any that an order of spins or orbitals brings, so the crystal may be unstable against one.", "The hull is built from a list of measured and predicted phases of these elements, in the same method. Most of those were relaxed by a learned potential and then loosely by DFT, which in a few left the potential's cell as it was.", "The energies of the metals with a U, and of O₂, F₂ and Cl₂, each have a shift that is fitted to measured formation enthalpies.", "A label such as Na1 counts that element's sites, in the structure's order.", "The formation energy is relative to bcc Na, Co's fitted energy, Mn's fitted energy and O₂'s fitted energy.", "Our list of phases has no other structure of this formula, so none was compared.", "Its gap is called direct or indirect in the zone of the magnetic cell, which is twice as large as the crystal's primitive cell and folds its bands.", "In our tests on oxides, the gap in r²SCAN with a U missed measured ones by 0.5 eV on average, and was about as often too wide as too narrow.", "r²SCAN+U can choose the wrong magnetic order, or give one to a crystal that really has none."], "caution": "Some of these results are doubtful; see the notes after them.", "values": {"formation_energy_eV_per_atom": -1.666, "energy_above_hull_meV_per_atom": 39, "band_gap_eV": 1.21, "gap_is_direct": false, "least_direct_gap_eV": 1.26, "density_g_per_cm3": 4.78, "volume_Å3_per_atom": 9.78, "magnetic_order": "antiferromagnetic", "kind_of_order_is_decided_in_this_method": false, "net_moment_μB_per_formula_unit": 0.0, "dimensions_of_bonding": 3, "is_polar": false, "nearest_neighbours_Å": {"Co–O": 1.93, "Mn–O": 1.96, "Na–O": 2.25}, "neighbours": {"Na1": "6 O (2 at 2.25 and 4 at 2.32 Å) [NaO₆ octahedron, angles 77 to 103°]", "Na2": "6 O (2 at 2.31, 2 at 2.32 and 2 at 2.41 Å) [NaO₆ octahedron, angles 77 to 103°]", "Co": "6 O (2 at 1.93, 2 at 1.96 and 2 at 1.99 Å) [CoO₆ octahedron, angles 82 to 97°]", "Mn": "6 O (4 at 1.96 and 2 at 2.15 Å) [MnO₆ octahedron, angles 83 to 97°]", "O1": "2 Co at 1.93 Å (96° apart), 1 Mn at 2.15 Å and 3 Na (1 at 2.25 and 2 at 2.32 Å)", "O2": "2 Co at 1.96 and 1.99 Å, 1 Mn at 1.96 Å and 3 Na (1 at 2.31, 1 at 2.32 and 1 at 2.41 Å)"}, "shortest_distances_of_other_pairs_Å": {"Co–Co": 2.86, "Na–Na": 2.88, "Co–Mn": 2.9, "Na–Mn": 3.11, "Na–Co": 3.11}, "lowest_mixture_of_other_formulas": [{"formula": "NaCoO2", "space_group": "R-3m", "share_of_atoms": 0.667, "formation_energy_eV_per_atom": -1.532, "structure_is_from": "the Materials Project"}, {"formula": "NaMnO2", "space_group": "Pmmn", "share_of_atoms": 0.333, "formation_energy_eV_per_atom": -2.05, "structure_is_from": "the Materials Project"}], "energy_above_that_mixture_meV_per_atom": 39}, "structure": {"cell": {"a": 5.166, "b": 8.661, "c": 5.554, "beta": 109.23}, "sites": [["Na", "2a", 0, 0, 0], ["Na", "4g", 0, 0.3328, 0], ["Co", "4h", 0, 0.165, 0.5], ["Mn", "2d", 0, 0.5, 0.5], ["O", "4i", 0.211, 0, 0.7047], ["O", "8j", 0.2344, 0.3322, 0.6905]], "relaxed_in": "r²SCAN+U (U = 2.3 eV on Co and 1.7 eV on Mn)", "before_relaxation": {"source": "a calculated one from the Open Quantum Materials Database", "space_group": "C2/m", "cell": {"a": 5.148, "b": 8.718, "c": 5.502, "beta": 108.92}, "sites": [["Na", "2a", 0, 0, 0], ["Na", "4g", 0, 0.3336, 0], ["Co", "4h", 0, 0.1652, 0.5], ["Mn", "2d", 0, 0.5, 0.5], ["O", "4i", 0.2122, 0, 0.7054], ["O", "8j", 0.2364, 0.3316, 0.6926]]}}, "notes_on_the_results": {"notes": ["The lowest orders lie so close that the rougher and the final runs rank them differently, so the kind of order isn't decided.", "Through its 6 O, each Na shares edges with 6 Na, 4 Co and 2 Mn, and corners with 4 Co and 2 Mn. Through its 6 O, Co shares edges with 6 Na, 3 Co and 3 Mn, and corners with 6 Na. Through its 6 O, Mn shares edges with 6 Na and 6 Co, and corners with 6 Na.", "Occupations of the d shells' natural orbitals, out of 1 for each spin, with U = 2.3 eV on Co and 1.7 eV on Mn: Co, 1.00, 0.99 × 2, 0.34, 0.30 in both spins; Mn, majority 1.00 × 3, 0.99, 0.45 and minority 0.25, 0.17, 0.08, 0.06 × 2.", "The electrons with a U may settle in several states, and this is the lowest that a search found in this cell."]}, "run_times": {"relaxation_and_ground_state": ["The learned potential PET-OMat, first guess at the structure, which DFT may not use (12 atoms): 13 s on 4 vCPUs (AMD EPYC).", "r²SCAN+U single point, 12 runs (spin-polarised): from 9 s (12 atoms, 84 k-points, light settings) to 75 s (24 atoms, 24 k-points, light settings) on 4 vCPUs (Intel Xeon), summing to 7.2 min.", "r²SCAN+U single point, 16 runs (spin-polarised): from 9 s (12 atoms, 192 k-points, light settings) to 2.1 min (48 atoms, 112 k-points) on 16 vCPUs (Intel Xeon), summing to 7.4 min.", "r²SCAN+U search for the lowest filling of the orbitals, 3 runs (spin-polarised, light settings): from 43 s (24 atoms, 18 k-points) to 8.3 min (12 atoms, 3×3×3 k-mesh) on 4 vCPUs (Intel Xeon), summing to 17 min.", "r²SCAN+U relaxation, 3 runs (spin-polarised): from 13 s (12 atoms, 84 k-points, 7 steps) to 95 s (48 atoms, 24 k-points, 5 steps) on 16 vCPUs (Intel Xeon), summing to 2.3 min.", "r²SCAN+U single point with band energies, 3 runs (24 atoms, 224 k-points, spin-polarised): from 62 s (bands at 15 k-points) to 80 s (bands at 146 k-points) on 16 vCPUs (Intel Xeon), summing to 3.5 min.", "Together these used 5.2 vCPU-hours."]}}